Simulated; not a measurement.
{"material": "amorphous SiO₂/largely crystalline HfO₂ with an oxide layer of Tm, at 10.9×10¹⁴ cations/cm²", "family": "thinner and thicker dipole layers between amorphous silica and largely crystalline hafnia", "design": {"dopant": "Tm", "codopant": null, "share": 50, "cations": 12}, "added_cations_1e14_per_cm2": {"Tm": 10.88}, "method": "Learned potentials made this structure. NEP89 quenched the two films, and PET-MAD relaxed them, and then, with every mass set to 25 u, melted the middle of the stack at 5000 K, held it at 3200 K for 4.5 ps, cooled it to 1400 K in 9 ps and then to 100 K, and relaxed it. r²SCAN in our DFT code at 500 eV (PAW, Γ point, dipole correction) then relaxed it for up to 12 steps, towards 0.12 eV/Å. Atoms tagged 0 stayed where the potentials put them, and those tagged 2 moved as one body. The undoped stacks' and crystalline oxides' values were calculated beforehand in our DFT code, with the same PAW files. A threshold shift is the vacuum step of a blank, which is the same stack with a layer of HfO₂, less this stack's. The learned potential is poor for open 4f shells, so it melted Lu in place of Tm, and only the DFT relaxation tells the two apart. There Tm is trivalent, with its 4f electrons held in the core, so their levels are left out of the gap. The blank's layer has as many cations as this one. What HSE06 adds to the blank is taken from a blank with eight. No cell was tested for whether bonds still join the silica to the hafnia.", "check_against_measurements": "At this dose the method failed its check. With La, Al and Y, mean shifts from the blank were 0.37 V off, where predicting no shift gives 0.29, though the three came out in the measured order. From the stack with no layer, which wasn't the check's zero, they were 0.20 V off. The measured values were interpolated or scaled from other doses, and the other elements and quantities are unchecked at this one. No measured shift was compared for Tm.", "limits": "There is no silicon channel, gate metal or fixed charge, and the layer was put at the interface by hand. The potentials have no explicit long-range electrostatics. PET-MAD's energies favour large dipoles more than r²SCAN's do, so it probably exaggerates differences between layers. The slab's free faces can set its gap. The melt's height is fixed by an assumed volume for each oxide, which the added thickness mostly repeats.", "note": "This is one small glass. Its step scatters from glass to glass by 0.6 to 1.2 V, depending on the layer, so only the mean of many is a prediction. A state's shares are as our DFT code divides it among the atoms, and another division would give other shares.", "caution": "Some of these results are doubtful; see the notes after them.", "zero_of_the_shifts": "The blank only adds HfO₂ to HfO₂, which should shift nothing, yet its vacuum step lies 0.41 ± 0.05 V from that of the stack with no layer, for an unknown cause. So the zero of these shifts is unsure by about that much, and those from the blank were mostly more negative than the measured ones. This layer's mean shift is negative from the blank and positive from the stack with no layer, so the calculation doesn't show which way it moves a threshold.", "threshold_shift_of_all_cells_V": {"mean": -0.392, "standard_error": 0.08, "cells": 128, "mean_from_the_stack_with_no_layer": 0.018}, "r2SCAN": {"vacuum_step_hafnia_less_silica_eV": -1.648, "slab_gap_eV": 4.156, "highest_filled_state_shares": {"O": 0.95, "Si": 0.02, "Hf": 0.0, "Tm": 0.04}, "lowest_empty_state_shares": {"O": 0.41, "Si": 0.0, "Hf": 0.59, "Tm": 0.0}, "threshold_shift_V": -0.008, "largest_force_left_eV_per_angstrom": 1.841, "dopants": {"Tm": {"effective_coordination_number": 5.24, "oxygen_bond_angstrom": 2.217, "share_of_its_oxygens_on_Si": 0.51, "share_of_its_oxygens_on_Hf": 0.37}}, "Si_O_Si_bridges": 40, "oxygens_on_one_Si": 16, "O_O_bonds": 0}, "structure_from_the_learned_potentials": {"cell_angstrom": [10.5, 10.5, 30.0], "elements": "O Si O O Si O O O O O O O Si Si O O Si Si O O Si O O O O O O Si Si O Si Si O Si Si Si O Si O O O Si Si O O O O O Si Si O O Si Si O O O O O O Si O O O O Si O O O O Si O O O O Hf O O Hf O O O O O O O Hf O O O O O O Hf O O O O Hf O O O Hf Hf O O Hf Hf O O O O O O O O Hf O Hf O Hf Hf O Hf O Hf O Hf O Hf Hf O Hf O O Hf O Hf Hf O O Hf O Hf Tm O O Tm Tm Tm O O O O Tm O O Tm O Tm Tm O Tm O Tm Tm O O Tm O O O O O", "tags": "111010100010011100000100100111111011000101011111000100100001010010110010122222112211112221212122112212111122211111121222122221212111212122211211111111111111111111111111111111", "positions_angstrom": [[3.333, 5.184, 10.659], [0.626, 8.594, 10.736], [10.135, 2.2, 10.869], [10.174, 3.996, 5.059], [5.799, 2.933, 10.708], [6.128, 1.006, 5.537], [5.642, 1.45, 10.059], [4.032, 7.667, 8.16], [0.287, 7.834, 7.375], [8.171, 8.088, 7.725], [3.057, 7.918, 12.516], [9.475, 1.37, 5.45], [5.433, 10.312, 6.431], [3.434, 4.086, 9.378], [9.858, 8.601, 9.714], [8.148, 1.882, 16.45], [9.619, 8.668, 8.125], [2.504, 10.096, 6.693], [2.319, 4.42, 5.438], [2.261, 8.677, 5.891], [0.765, 8.012, 5.831], [6.913, 7.051, 9.812], [1.303, 0.606, 6.32], [10.314, 9.224, 5.22], [4.909, 3.267, 12.044], [5.412, 8.695, 6.114], [7.575, 3.194, 5.361], [0.363, 6.939, 16.014], [4.165, 8.946, 11.924], [5.684, 8.335, 12.003], [6.592, 7.071, 11.425], [8.469, 1.938, 10.896], [10.324, 4.401, 9.641], [4.936, 7.294, 6.856], [4.412, 4.856, 12.04], [0.712, 3.416, 10.548], [6.409, 2.52, 7.663], [6.594, 1.3, 8.725], [6.242, 6.45, 7.303], [2.135, 3.127, 9.743], [8.523, 5.543, 8.283], [8.86, 3.347, 16.326], [10.264, 0.127, 6.104], [8.066, 1.176, 9.478], [0.396, 7.703, 17.472], [1.093, 9.998, 11.315], [5.71, 5.721, 11.719], [2.082, 2.177, 14.674], [9.132, 2.937, 5.768], [0.816, 5.0, 5.691], [6.099, 10.469, 7.914], [1.858, 7.788, 9.886], [6.217, 2.586, 6.038], [9.75, 4.507, 8.157], [8.296, 1.371, 12.382], [9.269, 3.171, 7.372], [0.504, 5.069, 7.289], [4.152, 6.164, 5.98], [0.719, 6.55, 5.127], [4.025, 9.177, 10.319], [3.755, 4.588, 6.21], [3.464, 5.213, 13.241], [2.544, 9.824, 8.285], [3.454, 4.271, 7.774], [9.84, 3.067, 15.019], [7.463, 6.754, 8.296], [5.015, 3.796, 9.585], [7.4, 3.232, 10.826], [3.888, 0.28, 6.29], [4.923, 3.544, 5.712], [3.114, 8.583, 9.158], [9.679, 10.195, 7.567], [1.39, 0.694, 20.819], [2.761, 2.41, 22.921], [0.035, 2.401, 23.116], [4.165, 7.651, 23.411], [2.793, 0.653, 24.872], [8.045, 0.653, 24.872], [10.424, 4.142, 19.475], [6.389, 7.095, 15.634], [0.029, 5.898, 23.12], [8.039, 4.152, 24.886], [1.304, 2.632, 18.952], [4.597, 4.182, 17.439], [3.489, 10.05, 15.594], [0.735, 0.584, 17.329], [9.412, 4.148, 23.411], [2.789, 4.15, 24.881], [0.354, 0.646, 24.93], [1.331, 4.127, 21.043], [2.752, 5.896, 22.924], [6.453, 2.558, 19.077], [8.002, 5.896, 22.926], [7.764, 5.904, 20.757], [8.012, 2.412, 22.925], [0.036, 9.396, 23.112], [9.285, 2.279, 19.398], [3.91, 7.649, 21.245], [1.503, 2.401, 24.503], [8.042, 7.649, 24.876], [1.394, 7.621, 21.015], [5.6, 7.656, 24.941], [5.145, 7.607, 19.386], [0.085, 0.626, 19.286], [4.193, 9.454, 19.402], [9.15, 4.203, 21.149], [4.165, 4.152, 23.41], [6.754, 2.404, 24.508], [5.282, 9.401, 23.119], [9.265, 6.777, 15.688], [9.144, 0.623, 21.311], [1.252, 5.79, 19.123], [9.191, 7.603, 21.235], [3.892, 4.165, 21.245], [6.728, 0.472, 20.573], [0.35, 7.649, 24.936], [5.143, 4.149, 19.538], [5.605, 0.652, 24.933], [9.417, 7.647, 23.408], [5.598, 4.152, 24.94], [8.011, 9.386, 20.844], [4.171, 0.654, 23.407], [2.79, 7.649, 24.878], [6.749, 5.901, 24.511], [5.286, 2.405, 23.118], [7.817, 2.369, 20.742], [5.278, 5.904, 23.125], [2.675, 9.4, 20.812], [2.76, 9.4, 22.923], [2.48, 5.875, 20.858], [0.058, 7.637, 19.491], [7.115, 9.593, 14.892], [1.502, 9.396, 24.503], [9.339, 9.409, 19.303], [8.012, 9.399, 22.924], [2.499, 2.43, 20.793], [0.348, 4.148, 24.937], [9.422, 0.648, 23.406], [6.752, 9.401, 24.505], [3.889, 0.67, 21.275], [5.885, 1.813, 14.802], [1.498, 5.896, 24.507], [6.667, 7.768, 20.778], [5.127, 0.792, 19.39], [7.546, 6.388, 17.238], [3.746, 7.738, 17.326], [6.486, 8.282, 18.071], [7.911, 0.925, 14.451], [7.851, 7.714, 14.321], [1.91, 6.122, 12.119], [1.344, 5.642, 16.068], [3.912, 2.404, 19.359], [1.447, 9.303, 19.153], [0.998, 4.028, 12.008], [3.088, 5.758, 17.312], [6.652, 4.152, 21.007], [10.013, 3.786, 17.398], [6.067, 2.591, 16.775], [10.377, 0.278, 13.983], [5.456, 9.051, 16.322], [3.95, 1.155, 14.302], [1.1, 8.124, 15.134], [2.008, 9.236, 16.937], [7.864, 7.064, 12.366], [0.333, 2.194, 13.371], [1.4, 9.365, 13.354], [9.1, 6.004, 19.154], [0.396, 7.677, 12.085], [1.115, 2.498, 16.59], [6.408, 5.803, 19.088], [7.594, 4.345, 16.447], [5.432, 0.577, 17.455], [3.821, 10.314, 12.73], [3.873, 5.903, 19.356]]}, "structure_after_r2SCAN": {"cell_angstrom": [10.5, 10.5, 30.0], "elements": "O Si O O Si O O O O O O O Si Si O O Si Si O O Si O O O O O O Si Si O Si Si O Si Si Si O Si O O O Si Si O O O O O Si Si O O Si Si O O O O O O Si O O O O Si O O O O Si O O O O Hf O O Hf O O O O O O O Hf O O O O O O Hf O O O O Hf O O O Hf Hf O O Hf Hf O O O O O O O O Hf O Hf O Hf Hf O Hf O Hf O Hf O Hf Hf O Hf O O Hf O Hf Hf O O Hf O Hf Tm O O Tm Tm Tm O O O O Tm O O Tm O Tm Tm O Tm O Tm Tm O O Tm O O O O O", "tags": "111010100010011100000100100111111011000101011111000100100001010010110010122222112211112221212122112212111122211111121222122221212111212122211211111111111111111111111111111111", "positions_angstrom": [[3.465, 5.049, 10.845], [0.701, 8.473, 10.756], [10.312, 2.125, 10.509], [10.174, 3.996, 5.059], [5.932, 2.865, 10.732], [6.128, 1.006, 5.537], [5.742, 1.384, 10.105], [4.032, 7.667, 8.16], [0.287, 7.834, 7.375], [8.171, 8.088, 7.725], [3.292, 7.572, 12.32], [9.475, 1.37, 5.45], [5.433, 10.312, 6.431], [3.557, 4.11, 9.4], [9.927, 8.64, 9.729], [8.779, 1.159, 15.812], [9.619, 8.668, 8.125], [2.504, 10.096, 6.693], [2.319, 4.42, 5.438], [2.261, 8.677, 5.891], [0.765, 8.012, 5.831], [6.862, 6.964, 9.764], [1.303, 0.606, 6.32], [10.314, 9.224, 5.22], [5.074, 3.145, 12.081], [5.412, 8.695, 6.114], [7.575, 3.194, 5.361], [0.722, 5.938, 15.517], [4.368, 8.658, 11.772], [5.895, 8.117, 11.944], [6.773, 6.856, 11.378], [8.659, 1.805, 10.611], [10.385, 4.45, 9.621], [4.936, 7.294, 6.856], [4.592, 4.727, 12.103], [0.844, 3.435, 10.4], [6.409, 2.52, 7.663], [6.594, 1.3, 8.725], [6.242, 6.45, 7.303], [2.258, 3.128, 9.652], [8.523, 5.543, 8.283], [9.25, 2.747, 15.543], [10.264, 0.127, 6.104], [8.141, 1.163, 9.222], [0.986, 6.581, 16.97], [1.139, 9.887, 11.478], [5.928, 5.529, 11.786], [2.18, 1.073, 14.202], [9.132, 2.937, 5.768], [0.816, 5.0, 5.691], [6.099, 10.469, 7.914], [1.884, 7.814, 9.81], [6.217, 2.586, 6.038], [9.75, 4.507, 8.157], [8.757, 0.879, 11.906], [9.269, 3.171, 7.372], [0.504, 5.069, 7.289], [4.152, 6.164, 5.98], [0.719, 6.55, 5.127], [4.18, 9.069, 10.234], [3.755, 4.588, 6.21], [3.85, 4.996, 13.514], [2.544, 9.824, 8.285], [3.454, 4.271, 7.774], [9.924, 2.549, 14.098], [7.463, 6.754, 8.296], [5.119, 3.728, 9.604], [7.564, 3.048, 10.854], [3.888, 0.28, 6.29], [4.923, 3.544, 5.712], [3.129, 8.579, 9.129], [9.679, 10.195, 7.567], [1.536, -0.396, 20.278], [2.926, 1.323, 22.161], [0.2, 1.315, 22.356], [4.33, 6.564, 22.651], [2.958, -0.434, 24.112], [8.21, -0.433, 24.113], [10.577, 2.992, 18.785], [6.926, 6.384, 14.921], [0.194, 4.811, 22.36], [8.204, 3.066, 24.127], [1.302, 1.379, 18.418], [5.003, 3.029, 16.582], [3.393, 9.03, 15.04], [0.893, -0.724, 16.841], [9.577, 3.062, 22.652], [2.954, 3.063, 24.122], [0.519, -0.44, 24.171], [1.487, 2.985, 20.38], [2.917, 4.809, 22.164], [6.542, 1.469, 18.428], [8.167, 4.809, 22.166], [7.847, 4.861, 20.032], [8.177, 1.325, 22.166], [0.201, 8.31, 22.352], [9.299, 1.196, 18.603], [4.098, 6.564, 20.399], [1.668, 1.314, 23.744], [8.207, 6.562, 24.117], [1.574, 6.511, 20.412], [5.765, 6.569, 24.181], [5.2, 6.501, 18.581], [0.177, -0.484, 18.746], [4.136, 8.45, 18.498], [9.263, 3.117, 20.405], [4.33, 3.066, 22.651], [6.919, 1.317, 23.748], [5.446, 8.314, 22.36], [9.61, 5.774, 15.356], [9.275, -0.466, 20.522], [1.161, 4.702, 18.655], [9.314, 6.526, 20.542], [4.045, 3.134, 20.472], [6.82, -0.623, 19.777], [0.515, 6.563, 24.176], [5.226, 3.113, 18.778], [5.77, -0.434, 24.174], [9.582, 6.56, 22.648], [5.763, 3.066, 24.18], [8.067, 8.28, 20.045], [4.336, -0.433, 22.648], [2.955, 6.562, 24.119], [6.914, 4.815, 23.752], [5.451, 1.318, 22.358], [7.935, 1.299, 20.006], [5.443, 4.817, 22.365], [2.807, 8.331, 20.149], [2.924, 8.313, 22.163], [2.602, 4.751, 20.071], [0.195, 6.533, 18.913], [7.497, 8.929, 14.518], [1.667, 8.31, 23.744], [9.394, 8.258, 18.553], [8.176, 8.313, 22.164], [2.614, 1.315, 20.069], [0.513, 3.061, 24.178], [9.587, -0.438, 22.646], [6.917, 8.314, 23.746], [4.084, -0.421, 20.496], [6.28, 1.134, 14.3], [1.663, 4.81, 23.748], [6.771, 6.677, 20.027], [5.222, -0.237, 18.605], [7.774, 5.52, 16.657], [4.23, 6.711, 16.595], [6.652, 7.408, 17.485], [8.205, 0.272, 13.849], [8.639, 7.259, 13.974], [1.922, 5.768, 12.776], [1.733, 4.736, 15.182], [3.994, 1.348, 18.575], [1.442, 8.246, 18.706], [1.148, 3.84, 11.93], [3.821, 4.724, 15.896], [6.75, 3.116, 20.223], [10.407, 2.953, 16.664], [6.645, 1.692, 16.256], [10.426, -0.323, 13.919], [5.819, 8.1, 15.648], [4.25, 0.452, 14.421], [1.206, 7.154, 14.495], [2.402, 8.213, 16.701], [8.201, 6.845, 12.046], [0.58, 1.314, 12.617], [1.932, 8.963, 13.452], [9.11, 5.049, 18.422], [0.544, 7.45, 12.026], [0.77, 1.011, 15.763], [6.44, 4.797, 18.346], [7.892, 3.546, 15.834], [5.448, -0.265, 16.606], [4.08, 9.977, 12.637], [3.847, 4.771, 18.352]]}, "notes_on_the_results": {"known_limit": "Where our DFT code holds a lanthanide's 4f shell in the core, it uses pslibrary's PAW files with an added f projector. That projector was set by agreement with VASP, so a repeat in VASP isn't wholly independent. "}, "run_times": ["melt and quench of 2 cells with the learned potential PET-MAD, 64 runs (174 atoms): 3,238 to 5,021 s each on 4 vCPUs (AMD EPYC).", "r²SCAN relaxation in our DFT code, 128 runs (174 atoms): 156 to 1,093 s each on 16 vCPUs (AMD EPYC, Intel Xeon).", "HSE06 single point in our DFT code, 4 runs (174 atoms): 609 to 1,750 s each on 16 vCPUs (AMD EPYC, Intel Xeon)."]}